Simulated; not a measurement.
{"formula": "Ag3NbSe2S2", "space_group": "Cmm2", "property": "point defect", "of": {"defect": "S on Se's site"}, "method": {"name": "r²SCAN+rVV10 supercell at one k-point, searched from several starting structures in PBEsol, corrected for its size, and set against HSE06's band edges", "program": "VASP 6.6.1, with our DFT code for the band edges and the permittivity, and pydefect 0.10.1 for the correction"}, "notes": ["Charges from +2 to −2 were calculated, in a supercell of 48 atoms whose images lie 10.7 Å apart. There, at one mean-value k-point, away from Γ, VASP relaxed 15 defect structures with PBEsol, and then, with r²SCAN+rVV10, the best at each charge that the defect held. A relaxation stops, often at its first step in the second functional, once it is predicted to gain under 4 meV more in the first or 8 meV in the second, and that gain is counted. One that runs out of steps may have up to 50 meV left. The size correction (after Kumagai and Oba) uses a static permittivity of 5.5 to 5.7 by axis.", "An electron that might trap itself beside it wasn't sought. Only the nearest neighbours are listed, so longer bonds may be left out.", "The remaining notes are on the crystal's structure and ground state.", "r²SCAN+rVV10 puts Cu's and Ag's filled d levels too high, so such a compound's gap is typically 0.6 to 1.1 eV too narrow, and can close."], "caution": "Some of these results are doubtful; see the notes after them.", "structure": {"cell": {"a": 8.347, "b": 8.773, "c": 6.051}, "sites": [["Ag", "2a", 0, 0, 0], ["Ag", "4c", 0.25, 0.25, 0.4981], ["Nb", "2a", 0, 0, 0.4995], ["Se", "4d", 0.2452, 0, 0.7348], ["S", "4e", 0, 0.2163, 0.2748]], "relaxed_in": "r²SCAN+rVV10", "starting_structure": "a calculated one from the Open Quantum Materials Database"}, "values": {"host_band_gap_eV": 2.28, "stable_charges": [0], "transition_levels": [], "formation_energy_with_fermi_level_at_valence_band_top_eV": {"0": 0.04}, "formation_energy_with_fermi_level_in_mid_gap_eV": 0.04, "growth_for_these_energies": {"favours_the_defect": "most", "chemical_potentials_from_elements_at_0_K_eV": {"S": -0.2, "Se": -0.05}, "in_equilibrium_with": ["the phases into which the crystal would decompose, in its place", "solid AgSe₂ (structure by analogy)", "solid Ag₂Se from the Materials Project", "solid AgNb₃S₆ (structure by analogy)", "solid AgNbS₃ (structure by analogy)"]}, "opposite_growth": {"chemical_potentials_from_elements_at_0_K_eV": {"S": -0.32, "Se": -0.05}, "in_equilibrium_with": ["the phases into which the crystal would decompose, in its place", "solid AgSe₂ (structure by analogy)", "solid Ag₂Se from the Materials Project", "solid AgNb₃S₆ (structure by analogy)", "solid NbSe₃ from the Materials Project"], "adds_to_formation_energy_eV": 0.12}}, "ground_state": {"method": "r²SCAN+rVV10", "program": "our DFT code", "energy_above_hull_meV_per_atom": 60, "magnetic_order": "none"}, "notes_on_the_results": {"notes": ["Aligned by the mean electrostatic potential, HSE06's valence-band top lies 0.34 eV below r²SCAN+rVV10's, and its conduction-band bottom 0.30 eV above r²SCAN+rVV10's, whose gap is 1.64 eV with the supercell's settings. Unless it is said below, a deep level stays put while those edges move, so its depth changes by that edge's shift.", "The defect is neutral at every Fermi level, with no level in the gap.", "At a charge of 0, it has 1 Nb at 2.35 Å and 3 Ag at 2.53 Å, where Se had 1 Nb at 2.49 Å and 3 Ag at 2.61 Å.", "These energies put the crystal 60 meV per atom above its competing phases of other formulas, so it is taken as level with them, which narrows the chemical potentials' range or fixes them.", "No growth is in equilibrium with so unstable a crystal. Its own atoms' chemical potentials are on average 0.06 eV higher than those that are used, and one element's may be many times that, which would shift the formation energies, but not the levels."], "on_the_method": {"known_error": "This sort of defect wasn't checked systematically, but donors' levels deeper than 0.1 eV were 0.4 eV from measured ones on average, and anion vacancies' 0.6 eV; formation energies were 0.5 eV off for Schottky and Frenkel pairs, nearly all in halides, and a like calculation of neutral oxygen vacancies was 0.8 eV off."}}, "run_times": {"this_property": ["Our DFT code, r²SCAN single point, 2 runs (8 atoms): 8 s (48 k-points) and 15 s (180 k-points) on 4 vCPUs (AMD EPYC).", "Our DFT code, r²SCAN single point with band energies, 3 runs (8 atoms, 48 k-points): from 15 s (bands at 7 k-points) to 20 s (bands at 70 k-points) on 4 vCPUs (AMD EPYC), summing to 52 s.", "Our DFT code, HSE06 single point with band energies (8 atoms, 54 k-points, bands at 4 k-points): 70 s on 16 vCPUs (AMD EPYC).", "Our DFT code, r²SCAN single point with band energies (8 atoms, 108 k-points, bands at 4 k-points): 11 s on 4 vCPUs (AMD EPYC).", "Our DFT code, r²SCAN DFPT Γ-point phonons, permittivity and Born charges with their ground state (8 atoms, 105 k-points, further k-points of its own for the field's response): 35 s on 16 vCPUs (AMD EPYC).", "pydefect, finite-size charge corrections, 12 runs: 2 s each on 4 vCPUs (AMD EPYC), summing to 24 s.", "Its runs, timed or not, include those on the perfect crystal, and any on an element, but not those behind its hull of competing phases."]}}